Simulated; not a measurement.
{"material": "AlN with Zn on 16.7% of the cation sites and Si on 16.7% of the cation sites, as a (0001) film at 0% biaxial strain", "series": ["AlN with 8 X on cation sites and 8 Si on cation sites, in a cell of 48 formula units, as a film at 0% strain: the element X changes", "AlN with 8 Zn on cation sites and 8 X on cation sites, in a cell of 48 formula units, as a film at 0% strain: the element X changes", "AlN with n Zn on cation sites and n Si on cation sites, in a cell of 48 formula units, as a film at 0% strain: the number n changes", "AlN with 8 Zn on cation sites and 8 Si on cation sites, in a cell of 48 formula units, as a film: the strain changes"], "method": "Plane-wave PAW DFT in our DFT code, with static nuclei, in a neutral periodic cell of 48 formula units, Al32Zn8Si8N48. Structures were searched with the learned potential PET-MAD, which also proposed the steps, and relaxed on r²SCAN+rVV10's forces at the k-point (¼, ¼, ¼). Values in r²SCAN, PBEsol and LDA are each relaxed again in that functional, on its own lattice, and HSE06's are single points on the r²SCAN+rVV10 structures. Energies, gaps and charges are taken on four k-points that include Γ, after a search for lower electronic states, which also tries spin in the main method, and in the others if the gap is narrow. A gap is between the last filled and the first empty level there, a defect's included. The smooth cutoff is centred at 570 eV, or 510 eV in HSE06. The film is a bulk cell with no surfaces, whose plane is held at this strain from the same composition's stress-free wurtzite phase (positive is tensile). Its height is free. The cations are in one fixed quasi-random arrangement. Coordinations are Hoppe's effective ones, with their weighted bond lengths. The dopants' and vacancies' sites aren't searched again in the reversed state, so it can differ in energy. Uniform reversal is a climbing elastic band on which the columns of atoms along c are held in step. The atoms are otherwise free. A barrier is its top over the starting state. That top wasn't tested for a second unstable direction, so a lower way may lie beside it. The polarisation is half the charge that a reversal moves along c, by Berry phases. Those phases, and the images' and the reversed state's energies, are at (¼, ¼, ¼). The steepest slope is the field along c at which the band's own path would run downhill throughout. Nothing is relaxed in a field, so it only estimates the intrinsic coercive field. Real films switch by nuclei and moving walls, at lower fields. The free path holds no atoms, and its barrier depends on the cell's size. It was searched with PET-MAD, on which its way between the saddles rests. The other methods have only the saddle that is highest in the main one.", "known_errors": ["The checks against measurements give mean differences, for r²SCAN+rVV10 unless another method is named. Our marks were set beforehand. A value's is in brackets, and changes between compositions or stresses have to be within 50% of their size, with 80% going the right way.", "The polarisation, against the remanent one of AlScN, AlBN, AlYN, AlGdN, GaScN and ZnMgO films: 7% off on 15 values (mark 10%); the changes are 37% off; 6 of 6 go the right way. This met our marks.", "The steepest slope of a uniform reversal's energy against its polarisation, in stress-free cells, against alloy films' coercive fields: 4.0 times as large on 9 values (mark 50%). This missed our marks. In clamped AlScN it's 6 times. Films switch by nuclei and moving walls.", "That slope's relative changes, against those of coercive fields: the changes are 39% off; 12 of 14 go the right way. This met our marks.", "Barriers have no measured values. Other dopants weren't checked, nor the effects of vacancies.", "VASP's r²SCAN+rVV10 differs by 1% on 6 barriers (of 228 meV per formula unit on average).", "In undoped crystals, on 24 barriers (of 409 meV per formula unit on average), the differences from the RPA are 3% for r²SCAN+rVV10, 4% for r²SCAN, 8% for PBEsol, 4% for LDA and 2% for HSE06.", "The free path is searched twice, the second time harder, and the lower sound one is kept. ", "Our DFT code warns that the Berry phases' mesh is coarse, but 2×2×4 k-points changed 7 polarisations by 0.2% at most.", "Another quasi-random arrangement of the dopants changed 12 uniform barriers by 4% on average, and 19 meV per formula unit at most."], "starting_state": {"r²SCAN+rVV10": {"a_A": 3.098, "c_A": 4.998, "c_over_a": 1.613, "mean_u": 0.3792, "least_and_most_buckling_of_a_column_A": [0.5, 0.71], "volume_per_cation_site_A3": 20.77, "by_element": {"Al": {"coordination": 3.9, "bond_A": 1.881, "bader_charge_e": 2.5}, "Zn": {"coordination": 3.9, "bond_A": 2.007, "bader_charge_e": 1.11}, "Si": {"coordination": 3.9, "bond_A": 1.767, "bader_charge_e": 3.15}, "N": {"coordination": 3.7, "bond_A": 1.867, "bader_charge_e": -2.38}}, "mean_stress_in_the_plane_GPa": 0.0}, "gap_eV": {"r²SCAN+rVV10": 3.09, "HSE06": 3.97}}, "uniform_reversal": {"by the layered hexagonal structure": {"motion": "Each buckled layer flattens, and buckles the other way.", "barrier_meV_per_formula_unit": {"r²SCAN+rVV10": 509.4, "r²SCAN": 511.0, "PBEsol": 470.0, "LDA": 483.9, "HSE06": 510.2}, "polarisation_uC_per_cm2": {"r²SCAN+rVV10": 138.2, "r²SCAN": 137.7, "PBEsol": 137.4, "LDA": 139.8}, "steepest_slope_as_a_field_there_and_back_MV_per_cm": {"r²SCAN+rVV10": [41.9, 42.5], "r²SCAN": [42.2, 42.9], "PBEsol": [38.5, 38.9], "LDA": [40.0, 40.4]}, "reversed_state's_energy_meV_per_formula_unit": {"r²SCAN+rVV10": 0.0, "r²SCAN": 0.1, "PBEsol": 0.2, "LDA": 0.1}, "r²SCAN+rVV10": {"anions'_mean_travel_against_the_cations_A": 1.207, "effective_charge_of_an_anion_over_that_travel_e": -2.97, "images": {"charge_switched_uC_per_cm2": [0.0, 6.1, 17.6, 37.9, 66.5, 101.1, 138.8, 177.0, 210.1, 237.8, 258.1, 270.0, 276.3], "energy_meV_per_formula_unit": [0.0, 19.0, 78.1, 186.2, 331.9, 459.8, 509.7, 457.7, 332.6, 189.3, 79.9, 19.7, 0.0], "largest_force_left_eV_per_A": 0.03}}, "top": {"r²SCAN+rVV10": {"a_A": 3.098, "c_A": 4.598, "c_over_a": 1.484, "mean_u": 0.5005, "least_and_most_buckling_of_a_column_A": [-0.01, 0.0], "volume_per_cation_site_A3": 19.11, "by_element": {"Al": {"coordination": 3.4, "bond_A": 1.817, "bader_charge_e": 2.52}, "Zn": {"coordination": 3.4, "bond_A": 1.917, "bader_charge_e": 1.14}, "Si": {"coordination": 3.3, "bond_A": 1.706, "bader_charge_e": 3.16}, "N": {"coordination": 3.3, "bond_A": 1.802, "bader_charge_e": -2.4}}, "mean_stress_in_the_plane_GPa": -27.1}, "gap_eV": {"r²SCAN+rVV10": 3.05, "HSE06": 3.97}}}}, "lowest_free_path_found": {"search": "PET-MAD relaxed 10 paths, towards 1 reversed state. The one that was kept, by its r²SCAN+rVV10 top, began as the route by the layered hexagonal structure, taken by single columns. It has 18 high summits in PET-MAD, of which r²SCAN+rVV10 refined 1.", "barrier_meV_per_formula_unit": {"r²SCAN+rVV10": 93.0, "r²SCAN": 89.6, "PBEsol": 90.6, "LDA": 94.0, "HSE06": 90.6}, "r²SCAN+rVV10": {"barrier_eV_per_cell": 4.46, "barrier_over_the_lowest_uniform_one": 0.18, "columns_at_the_top": {"under a fifth of the way": 11, "on their way": 1, "over four fifths of the way": 12}}, "top": {"r²SCAN+rVV10": {"a_A": 3.098, "c_A": 5.075, "c_over_a": 1.638, "mean_u": 0.51, "least_and_most_buckling_of_a_column_A": [-0.73, 0.74], "volume_per_cation_site_A3": 21.09, "by_element": {"Al": {"coordination": 3.9, "bond_A": 1.877, "bader_charge_e": 2.5}, "Zn": {"coordination": 3.8, "bond_A": 1.999, "bader_charge_e": 1.11}, "Si": {"coordination": 3.7, "bond_A": 1.757, "bader_charge_e": 3.13}, "N": {"coordination": 3.7, "bond_A": 1.862, "bader_charge_e": -2.38}}, "mean_stress_in_the_plane_GPa": -0.8}, "gap_eV": {"r²SCAN+rVV10": 2.76, "HSE06": 3.65}}}, "changes": {"from": "AlN with Zn on 16.7% of the cation sites and Si on 16.7% of the cation sites, stress-free", "the barrier to uniform reversal by the layered hexagonal structure, in meV per formula unit": {"r²SCAN+rVV10": 177.2, "r²SCAN": 168.8, "PBEsol": 178.7, "LDA": 190.5, "HSE06": 182.1, "methods_agree_on_the_sign": "yes"}, "the barrier on the lowest free path found, in meV per formula unit": {"r²SCAN+rVV10": 0.1, "r²SCAN": 0.1, "PBEsol": 0.3, "LDA": 0.3, "HSE06": 0.3, "methods_agree_on_the_sign": "too close to tell"}, "the polarisation that reverses by the layered hexagonal structure, in μC/cm²": {"r²SCAN+rVV10": 0.1, "r²SCAN": 0.0, "PBEsol": 0.0, "LDA": 0.0, "methods_agree_on_the_sign": "too close to tell"}}, "r²SCAN+rVV10_structure_at_the_top_by_the_layered_hexagonal_structure": {"cell_A": [[9.294, 0.0, 0.0], [0.0, 10.732, 0.0], [0.0, 0.0, 9.197]], "fractional_positions": {"Al": "0.0040 0.9980 0.9795; 0.1688 0.2509 0.9875; 0.9972 0.1656 0.2172; 0.0004 0.9961 0.4591; 0.1681 0.2514 0.4502; 0.0021 0.1638 0.7213; 0.1600 0.4115 0.7145; 0.9998 0.6695 0.2353; 0.1728 0.9114 0.2190; 0.0043 0.5011 0.4675; 0.9916 0.6651 0.7030; 0.1639 0.9197 0.7202; 0.3401 0.1660 0.2283; 0.4974 0.4190 0.2171; 0.4935 0.2543 0.4967; 0.3313 0.4988 0.9356; 0.5001 0.7492 0.9546; 0.5015 0.9164 0.2073; 0.5009 0.7480 0.4884; 0.5059 0.9211 0.7352; 0.8368 0.2546 0.9616; 0.6618 0.1731 0.2306; 0.6660 0.9987 0.4644; 0.8347 0.2440 0.4777; 0.6686 0.1641 0.7097; 0.8387 0.4140 0.6946; 0.6708 0.4913 0.9509; 0.8278 0.9165 0.1973; 0.6593 0.5026 0.4917; 0.8261 0.7567 0.4700; 0.6759 0.6690 0.7367; 0.8323 0.9196 0.7422", "Zn": "0.1710 0.4223 0.2210; 0.3314 0.0037 0.9665; 0.3373 0.9981 0.4735; 0.3232 0.1570 0.7053; 0.5037 0.4177 0.7224; 0.3387 0.6745 0.7323; 0.6636 0.0149 0.9742; 0.8371 0.7455 0.9661", "Si": "0.0039 0.4985 0.9699; 0.1651 0.7444 0.9425; 0.1684 0.7479 0.4963; 0.4963 0.2534 0.9441; 0.3346 0.6658 0.2096; 0.3309 0.5027 0.5021; 0.8291 0.4184 0.2468; 0.6649 0.6615 0.2073", "N": "0.0025 0.9945 0.2153; 0.1651 0.2474 0.2148; 0.0018 0.1650 0.4585; 0.1755 0.4222 0.4806; 0.9989 0.0004 0.7237; 0.1577 0.2513 0.7234; 0.9988 0.1665 0.9805; 0.1579 0.4218 0.9551; 0.9829 0.5014 0.2353; 0.1759 0.7410 0.2221; 0.0077 0.6718 0.4688; 0.1596 0.8998 0.4718; 0.9983 0.5016 0.7036; 0.1553 0.7498 0.7180; 0.0166 0.6541 0.9701; 0.1566 0.8956 0.9681; 0.3326 0.9976 0.2154; 0.5021 0.2572 0.2182; 0.3342 0.1746 0.4501; 0.4876 0.4270 0.4654; 0.3340 0.9850 0.7249; 0.5020 0.2449 0.7241; 0.3431 0.1828 0.9846; 0.4975 0.4140 0.9745; 0.3408 0.5141 0.2231; 0.4993 0.7362 0.2172; 0.3240 0.6627 0.4681; 0.5079 0.9064 0.4584; 0.3243 0.5000 0.7141; 0.5147 0.7526 0.7286; 0.3236 0.6678 0.9738; 0.5048 0.9088 0.9840; 0.6683 0.0065 0.2336; 0.8314 0.2629 0.2240; 0.6629 0.1723 0.4759; 0.8302 0.4167 0.4682; 0.6700 0.0004 0.7048; 0.8362 0.2502 0.7154; 0.6610 0.1914 0.9652; 0.8482 0.4237 0.9738; 0.6744 0.5001 0.2209; 0.8224 0.7441 0.2306; 0.6646 0.6632 0.4572; 0.8352 0.9194 0.4653; 0.6805 0.5041 0.7222; 0.8339 0.7537 0.7053; 0.6594 0.6552 0.9866; 0.8364 0.9191 0.9743"}}, "run_times": ["one route's r²SCAN+rVV10 relaxations and elastic bands in our DFT code, with starts and steps from PET-MAD (96 atoms): 610 s on 8 vCPUs (AMD EPYC 9755).", "a search for paths with PET-MAD, and its r²SCAN+rVV10 saddles in our DFT code, 2 runs (96 atoms): 3,026 to 6,562 s each on 16 vCPUs (Intel Xeon 6975P-C, Intel Xeon Platinum 8259CL).", "r²SCAN+rVV10 single points in our DFT code, with a search for lower electronic states and Bader charges (96 atoms): 358 s on 8 vCPUs (AMD EPYC 9755).", "the phases, bands and saddle relaxed again in r²SCAN, in our DFT code, with steps from PET-MAD (96 atoms): 513 s on 8 vCPUs (AMD EPYC 9755).", "r²SCAN single points in our DFT code, with a search for lower electronic states (96 atoms): 78 s on 8 vCPUs (AMD EPYC 9755).", "the phases, bands and saddle relaxed again in PBEsol, in our DFT code, with steps from PET-MAD (96 atoms): 511 s on 8 vCPUs (AMD EPYC 9755).", "PBEsol single points in our DFT code, with a search for lower electronic states (96 atoms): 43 s on 8 vCPUs (AMD EPYC 9755).", "the phases, bands and saddle relaxed again in LDA, in our DFT code, with steps from PET-MAD (96 atoms): 605 s on 8 vCPUs (AMD EPYC 9755).", "LDA single points in our DFT code, with a search for lower electronic states (96 atoms): 64 s on 8 vCPUs (AMD EPYC 9755).", "HSE06 single points in our DFT code, with a search for lower electronic states (96 atoms): 23 s on one H100.", "r²SCAN+rVV10 single points in our DFT code, with a search for lower electronic states and Berry phases (96 atoms): 138 s on 8 vCPUs (AMD EPYC 9755).", "r²SCAN single points in our DFT code, with a search for lower electronic states and Berry phases (96 atoms): 168 s on 8 vCPUs (AMD EPYC 9755).", "PBEsol single points in our DFT code, with a search for lower electronic states and Berry phases (96 atoms): 77 s on 8 vCPUs (AMD EPYC 9755).", "LDA single points in our DFT code, with a search for lower electronic states and Berry phases (96 atoms): 98 s on 8 vCPUs (AMD EPYC 9845)."]}